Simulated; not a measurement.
{"formula": "LaZn2PN4", "space_group": "I-42m", "property": "large polarons", "method": {"name": "r²SCAN, by Fröhlich's model and Feynman's solution of it, from the band masses, the Born charges and the vibrations at Γ", "program": "dft", "known_error": "In our tests on six simple semiconductors and halides, the electrons' coupling lay within 20% of the value that follows from measurements in five (listed by Devreese, arXiv:cond-mat/0004497) and was half of it in CuCl (whose measured phonon we took from memory), and holes, edges of d or f bands and compounds of Pb, Bi or Po weren't tested."}, "notes": ["Masses are in electron masses, at the polar phonons' energy from each band edge, and α is the Fröhlich coupling. The model leaves out short-range forces, which can trap a carrier whatever its α.", "Here k is in the reciprocal vectors of the cell that is given.", "The remaining notes are on the crystal's structure and ground state.", "The gap in r²SCAN is typically 20 to 30% too narrow, by our tests."], "values": {"electron_frohlich_coupling": 0.851, "electron_polaron_binding_meV": 58, "electron_polaron_mass_m_e": 0.39, "hole_frohlich_coupling": 1.35, "hole_polaron_binding_meV": 92, "hole_polaron_mass_m_e": 1.1, "mean_longitudinal_polar_phonon_meV": 67}, "structure": {"cell": {"a": 5.23, "c": 6.98}, "sites": [["La", "2a", 0, 0, 0], ["Zn", "4d", 0, 0.5, 0.25], ["P", "2b", 0, 0, 0.5], ["N", "8i", 0.1849, 0.1849, 0.3655]], "relaxed_in": "r²SCAN", "starting_structure": "a calculated one from the Alexandria database"}, "ground_state": {"method": "r²SCAN", "program": "dft", "energy_above_hull_meV_per_atom": 0, "magnetic_order": "none"}, "notes_on_the_results": {"notes": ["ε∞ is 6.28 and ε₀ is 16.7, and 1/ε∞ − 1/ε₀, as a mean over directions, is 0.0996. The longitudinal polar modes that screen most lie between 42 and 118 meV.", "Electrons, at Γ: the conductivity mass is 0.34, and α uses ⟨√m⟩² = 0.34. Summed over the polar modes, α is 0.85, and with a mean phonon of 67 meV the length √(ħ/2mω) is 13.0 Å. The polaron is bound by 57.6 meV, and its mass is 0.39.", "Holes, at the zone-boundary point k = (0.5, 0.5, 0): the conductivity mass is 0.84, and α uses ⟨√m⟩² = 0.85. Summed over the polar modes, α is 1.35, and with a mean phonon of 67 meV the length √(ħ/2mω) is 8.2 Å. The polaron is bound by 91.8 meV, and its mass is 1.1. Another valley at the zone-boundary point k = (0.5, 0, 0.5), 0.13 eV further from the gap, is left out."]}, "run_times": {"this_property": ["r²SCAN DFPT Γ-point phonons, permittivity and Born charges with their ground state (8 atoms, 144 k-points, further k-points of its own for the field's response): 13 s on 16 vCPUs (AMD EPYC).", "r²SCAN single point with band energies, 5 runs (8 atoms, 5×5×5 k-mesh): from 6 s (bands at 12 k-points) to 8 s (bands at 42 k-points) on 4 vCPUs (AMD EPYC), summing to 34 s.", "Together these used 5.7 vCPU-minutes."]}}